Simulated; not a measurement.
{"formula": "La4Cu6MnS10", "space_group": "P-1", "property": "relaxed structure and ground state", "method": {"name": "vdW-DF-cx", "program": "VASP 6.6.1", "in_general": "The crystal is relaxed with density functional theory in VASP, a plane-wave PAW code, using vdW-DF-cx, a nonlocal van der Waals functional, with spin. DFT starts from a learned potential's guess (PET-MAD or PET-OMat) where that lies near the starting structure, and from the starting structure too where the guess goes far. A few collinear magnetic orders are tried wherever a moment survives, and the relaxation keeps the starting symmetry unless such an order lowers it. All this is at 0 K, for perfectly ordered crystals, without zero-point energy, spin–orbit coupling or a Hubbard U. VASP gives the energies, forces and stresses, and our own optimiser moves the atoms and the cell, with the stress corrected for the finite cutoff.", "caveats": ["This functional's exchange is a GGA's, which makes a magnetic insulator's gap far too narrow, or closes it. In our test rev-vdW-DF2 gave NiCl₂ 1.0 eV, where HSE06 gave 4.2."]}, "notes": ["This functional's exchange is a GGA's, which makes a magnetic insulator's gap far too narrow, or closes it. In our test rev-vdW-DF2 gave NiCl₂ 1.0 eV, where HSE06 gave 4.2."], "structure": {"cell": {"a": 6.459, "b": 7.267, "c": 8.751, "alpha": 83.3, "beta": 74.27, "gamma": 89.88}, "sites": [["La", "2i", 0.2259, 0.4272, 0.6758], ["La", "2i", 0.4417, 0.0885, 0.2541], ["Cu", "2i", 0.0509, 0.8326, 0.547], ["Cu", "2i", 0.175, 0.4072, 0.0746], ["Cu", "2i", 0.269, 0.7137, 0.1542], ["Mn", "1a", 0, 0, 0], ["S", "2i", 0.0179, 0.9197, 0.2837], ["S", "2i", 0.1898, 0.4139, 0.3335], ["S", "2i", 0.1785, 0.6926, 0.9159], ["S", "2i", 0.3717, 0.2015, 0.9287], ["S", "2i", 0.4107, 0.7712, 0.4978]], "relaxed_in": "vdW-DF-cx", "starting_structure": "a measured one from the Crystallography Open Database", "before_relaxation": {"space_group": "P-1", "cell": {"a": 6.608, "b": 7.325, "c": 8.784, "alpha": 83.46, "beta": 74.4, "gamma": 90}, "sites": [["La", "2i", 0.2226, 0.4264, 0.6741], ["La", "2i", 0.4391, 0.0902, 0.2543], ["Cu", "2i", 0.0617, 0.8378, 0.5549], ["Cu", "2i", 0.1653, 0.4006, 0.0739], ["Cu", "2i", 0.2822, 0.6996, 0.1607], ["Mn", "1a", 0, 0, 0], ["S", "2i", 0.028, 0.9134, 0.2838], ["S", "2i", 0.182, 0.4085, 0.3344], ["S", "2i", 0.1878, 0.6903, 0.9166], ["S", "2i", 0.3669, 0.199, 0.9267], ["S", "2i", 0.4161, 0.7692, 0.4976]]}}, "values": {"volume_Å3_per_atom": 18.69, "density_g_per_cm3": 5.55, "formation_energy_eV_per_atom": -1.272, "band_gap_eV": 0.94, "least_direct_gap_eV": 1.27, "magnetic_order": "ferromagnetic", "net_spin_moment_μB_per_formula_unit": 5.0, "largest_atomic_spin_moment_μB": 4.12}, "measured": ["Measured at an unlisted temperature: a = 6.608 Å, b = 7.325 Å, c = 8.784 Å, α = 83.46°, β = 74.40° and γ = 90.00° (Ijjaali et al., Journal of Solid State Chemistry 172, 127, 2003; COD 1531571). The relaxed volume is 3.5% smaller. In the measured cell, the relaxed fractional coordinates put every atom within 0.16 Å of its measured place."], "notes_on_the_results": {"notes": ["Relaxed La₄Cu₆MnS₁₀: space group P-1, 21 atoms in the primitive cell, 18.69 Å³ per atom, 5.55 g/cm³", "Neighbours: La1 has 7 S at 2.86 to 3.08 Å and 4 Cu at 3.23 to 3.40 Å [2 more S at 3.82 to 3.93 Å]. La2 has 7 S at 2.86 to 3.02 Å and 4 Cu at 3.24 to 3.43 Å [1 more S at 3.98 Å]. Cu1 has 4 S at 2.30 to 2.43 Å, 1 Cu at 2.62 Å and 3 La (1 at 3.27, 1 at 3.34 and 1 at 3.43 Å) [CuS₄ tetrahedron, angles 102 to 117°]. Cu2 has 4 S at 2.24 to 2.37 Å, 1 Cu at 2.53 Å, 3 La (1 at 3.23, 1 at 3.38 and 1 at 3.40 Å) and 1 Mn at 3.37 Å [1 more Cu at 3.13 Å]. Cu3 has 4 S at 2.30 to 2.50 Å, 1 Cu at 2.53 Å, 1 Mn at 3.13 Å and 2 La at 3.24 and 3.25 Å [CuS₄ tetrahedron, angles 104 to 120°]. Mn has 6 S (2 at 2.52, 2 at 2.60 and 2 at 2.70 Å) [MnS₆ octahedron, angles 84 to 96°]. S1 has 3 Cu (1 at 2.35, 1 at 2.38 and 1 at 2.43 Å), 1 Mn at 2.52 Å and 2 La at 2.91 and 2.94 Å. S2 has 3 Cu (1 at 2.30, 1 at 2.33 and 1 at 2.50 Å) and 3 La (1 at 2.91, 1 at 2.94 and 1 at 3.08 Å). S3 has 3 Cu (1 at 2.33, 1 at 2.35 and 1 at 2.37 Å), 1 Mn at 2.60 Å and 2 La at 2.87 and 2.97 Å. S4 has 2 Cu at 2.24 and 2.30 Å (112° apart), 1 Mn at 2.70 Å and 3 La (1 at 2.86, 1 at 2.96 and 1 at 3.02 Å). S5 has 1 Cu at 2.30 Å and 4 La at 2.86 to 2.92 Å. The shortest La–Mn distance is 3.79 Å.", "Formation energy: −1.272 eV per atom, from double hcp La (space group P6_3/mmc), fcc Cu (space group Fm-3m), antiferromagnetic fcc Mn (space group Fm-3m, not its usual form) and orthorhombic S₈ (space group Fddd).", "Magnetism: undecided, since the lowest states are too close to rank with confidence. One has opposed spins and no net moment, and the results here are for another, which is ferromagnetic, with a net moment of 5.00 μB per formula unit (μ₀M = 0.148 T). The moments within atomic spheres, whose radii are about 0.4 of each atom's shortest bond and so grow with it, are Mn 4.12, S1 0.03, S3 0.03 μB.", "No state is clearly lower than this one, of those found from eight collinear starts. On the structure relaxed from parallel spins, rougher runs with fewer k-points give the states these energies in meV per Mn, by the share of Mn–Mn pairs that are opposed: all at 6.46 Å, all at 7.27 Å and all at 8.75 Å, −9.5; none at 6.46 Å, none at 7.27 Å and all at 8.75 Å, −8.3; all at 6.46 Å, none at 7.27 Å and all at 8.75 Å, −8.2; none at 6.46 Å, all at 7.27 Å and all at 8.75 Å, −7.9; parallel, 0. With the full k-points, and relaxed only where that promised a gain, the best other state lies 9.8 meV per Mn lower. That is within these runs' error, and here parallel spins are shown. The gap depends on the order: in vdW-DF-cx and on the same k-points, the other state, with opposed spins and no net moment, has a gap that is 0.32 eV wider. The list leaves out further states, from −6.1 up.", "Band gap (vdW-DF-cx): 0.94 eV, from the top of the valence bands at the zone-boundary point k = (0, 0, 0.5) in the majority spin to the bottom of the conduction bands at the zone-boundary point k = (0.5, 0, 0.5) in the other. The least direct gap within one spin is 1.27 eV, at Γ. Here k is in the reciprocal axes of the conventional cell."]}, "run_times": {"this_calculation": ["The learned potential PET-OMat, first guess at the structure, which DFT may not use (21 atoms): 13 s on 4 vCPUs (AMD EPYC).", "VASP, vdW-DF-cx single point, 19 runs (spin-polarised): from 3.2 min (21 atoms, 30 k-points, light settings) to 49 min (42 atoms, 32 k-points) on 32 vCPUs, summing to 4.2 h.", "The learned potential PET-OMat, finite-difference Hessian to precondition DFT's relaxation, 3 runs: from 11 s (21 atoms) to 13 s (42 atoms) on 4 vCPUs (Intel Xeon), summing to 36 s.", "VASP, vdW-DF-cx relaxation, 3 runs (spin-polarised): from 15 min (21 atoms, 32 k-points, 3 steps) to 73 min (42 atoms, 9 k-points, 4 steps) on 32 vCPUs, summing to 1.8 h.", "VASP, vdW-DF-cx single point with band energies (21 atoms, 64 k-points, bands at 258 k-points, spin-polarised): 61 min on 32 vCPUs (AMD EPYC).", "Together these used 225 vCPU-hours."]}}